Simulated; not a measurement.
{"formula": "MoP", "space_group": "P-6m2", "property": "dilute substitutional solute", "of": {"solute": "La"}, "method": {"name": "r²SCAN supercell, relaxed in a fixed cell and corrected for its strain", "program": "dft", "known_error": "In pure non-magnetic metals, plain r²SCAN missed 22 measured heats of solution by 0.13 eV on average and up to 0.5, 32 changes of volume by 0.6 Å³ and up to 3.8, with transition metals' the worst, and 18 bindings with a vacancy by 0.07 eV and up to 0.2, and all three heats at saturation were 0.3 to 0.7 eV too high; no compound was checked."}, "notes": ["One atom of La took the place of one of Mo or P in a supercell of 54 atoms that repeats every 9.5 Å, and the atoms were relaxed in the fixed cell. Each of two unlike sites was calculated.", "No site between the atoms was calculated. Each relaxation kept its starting symmetry, so a lower form with less would have been missed. Zero-point motion and the entropy of vibrations are left out."], "caution": "Some of these results are doubtful; see the notes after them.", "values": {"replaces": "Mo", "heat_of_solution_from_its_element_eV": 1.55, "chemical_potential_of_the_replaced_atom_for_that_heat_from_its_element_eV": -1.16, "heat_of_solution_at_saturation_eV": 4.94, "change_of_volume_Å3_per_solute_atom": 20.0, "strongest_binding_with_a_neighbouring_vacancy_that_is_not_rare_at_that_chemical_potential_eV": 0.81, "that_vacancy_is_of": "Mo"}, "structure": {"cell": {"a": 3.235, "c": 3.182}, "sites": [["Mo", "1a", 0, 0, 0], ["P", "1d", "1/3", "2/3", 0.5]], "relaxed_in": "r²SCAN", "starting_structure": "a measured one from the Crystallography Open Database"}, "ground_state": {"method": "r²SCAN", "program": "dft", "energy_above_hull_meV_per_atom": 0, "magnetic_order": "none"}, "notes_on_the_results": {"notes": ["Its heat of solution on Mo is 1.55 eV, counted from double hcp La (space group P6_3/mmc). That is for the growth of the host that favours the solute most, with a chemical potential, counted from the element at 0 K, of −1.16 eV for Mo, in equilibrium with solid MoP₂ from the Materials Project. It would be 5.06 eV on P, in the growth that favours each. So those differences aren't site preferences. In a growth in which the host is poorest in Mo, the La prefers the site of Mo to that of P by 4.67 eV. In a growth in which the host is poorest in P, the La prefers the site of Mo to that of P by 2.35 eV. At saturation the heat on Mo is 4.94 eV, with chemical potentials, counted from the elements at 0 K, of −2.23 eV for La and 0.00 eV for Mo, in equilibrium with solid LaP from the Materials Project. The higher that is, the less dissolves.", "Relaxing moves the nearest atoms: 6 P by 0.19 Å outwards on average. By the cell's stress and the host's bulk modulus, each atom of La would swell the crystal by 20.0 Å³, or 139% of a mean atom's volume. For the fixed cell's strain, 0.24 eV has been taken off its energy there. For so large a misfit, larger cells changed the heats by up to 0.2 eV in our tests. No moment was put on the solute.", "Its binding energy with a vacancy of Mo at 3.23 Å is 0.81 eV, so they attract. There the La, which is on Mo, moves 0.22 Å towards the empty site. With other neighbours it is 1.61 eV for P at 2.45 Å and −0.39 eV for Mo at 3.18 Å. Each is counted from the solute and the vacancy in cells of their own, with every cell corrected for its strain. A lone vacancy takes 1.27 eV on Mo and 2.91 eV on P, in the growth for which the heat of solution is given. A kind that takes over 0.3 eV more than the cheapest is rare, and its binding doesn't count."]}, "run_times": {"this_property": ["Choice of a supercell: 3 s on 16 vCPUs (AMD EPYC).", "r²SCAN single point, 3 runs (2 atoms, 18×18×18 k-mesh): 6 to 9 s each on 4 vCPUs (AMD EPYC), summing to 21 s.", "r²SCAN single point, 14 runs: from 36 s (54 atoms, 3×3×3 k-mesh, spin-polarised) to 3.3 min (53 atoms, 6×6×6 k-mesh) on 16 vCPUs (AMD EPYC), summing to 18 min.", "r²SCAN relaxation in a fixed cell, 14 runs (3×3×3 k-mesh): from 23 s (54 atoms, 5 steps) to 64 s (53 atoms, 7 steps) on 16 vCPUs (AMD EPYC), summing to 8.9 min.", "Together these used 7.2 vCPU-hours.", "Its runs, timed or not, include those on the perfect crystal, but not any shared ones behind its elements' energies and its competing phases."]}}